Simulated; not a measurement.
{"formula": "K2InPuO6", "space_group": "Fm-3m", "property": "electric field gradients and quadrupole couplings", "method": {"name": "r²SCAN+U (U = 1 eV on Pu)", "program": "dft", "known_error": "In our tests on 74 crystals, none a known magnet or with a U, 83 quadrupole couplings lay typically 10% from the measured ones, but small ones can be far off, and in four salts with nearly degenerate d orbitals Fe's Mössbauer splittings were mostly 1.6 to 3 times too large."}, "notes": ["The gradients are for atoms at rest. Vzz is the tensor's principal value of largest size. A coupling is the size of eQVzz/h, for the isotope's tabulated quadrupole moment Q (Stone, IAEA, INDC(NDS)-0833, 2021).", "Spin–orbit coupling is left out, which can move the gradients at and beside In and Pu. In our tests it moved some heavy elements' by next to nothing, and Bi's in Bi₂Se₃ by over half.", "The gradients are those of the magnetic state, whose order, uneven filling of the orbitals or slight distortion can give a site a gradient or an asymmetry that the structure's symmetry forbids. Where it makes a site's atoms differ, the largest is given. An NQR line leaves out the hyperfine field of that order, which would split it.", "The remaining notes are on the crystal's structure and ground state.", "With spin–orbit coupling a gap in r²SCAN+U is usually too narrow, so it needn't be nearer the real one than the gap without.", "r²SCAN+U can choose the wrong magnetic order, or give one to a crystal that really has none."], "caution": "The crystal's structure or ground state is in some doubt; see the notes after the results.", "structure": {"cell": {"a": 8.316}, "sites": [["K", "8c", 0.25, 0.25, 0.25], ["In", "4a", 0, 0, 0], ["Pu", "4b", 0.5, 0.5, 0.5], ["O", "24e", 0.2594, 0, 0]], "relaxed_in": "r²SCAN+U (U = 1 eV on Pu)", "starting_structure": "a calculated one from the Alexandria database"}, "values": {"sites": {"K": {"Vzz_1e21_V_per_m2": 0.0}, "In": {"Vzz_1e21_V_per_m2": 0.048, "asymmetry": 0.0, "isotope": "115In", "quadrupole_coupling_size_MHz": 0.895, "highest_NQR_line_MHz": 0.149}, "Pu": {"Vzz_1e21_V_per_m2": null}, "O": {"Vzz_1e21_V_per_m2": 8.18, "asymmetry": 0.0, "Vzz_axis": "along ⟨100⟩ (along its bonds to In and Pu)", "isotope": "17O", "quadrupole_coupling_size_MHz": 5.06, "highest_NQR_line_MHz": 1.52}}}, "ground_state": {"method": "r²SCAN+U", "program": "dft", "energy_above_hull_meV_per_atom": 34, "magnetic_order": "antiferromagnetic"}, "notes_on_the_results": {"notes": ["In 10²¹ V/m², Vzz comes out as +0.46 (asymmetry 0.00) at Pu. That isn't given as a value, since the f shell may be partly filled, and this calculation can't be relied on for which of its orbitals are filled.", "Among the atoms of O, Vzz lies along 3 different directions.", "By Löwdin's projections, O's p orbital along the axis of Vzz holds 1.46 electrons, and the two across it 1.68 each on average. These counts move charge from anions to cations, so they compare only between sites with like neighbours, and to about 0.03 electron. In our tests such counts followed large changes of a gradient, but not always those of about 10%.", "The remaining notes are on the crystal's structure and ground state.", "The ground state's moments on plutonium are the spins alone, without the orbital moments that spin–orbit coupling brings. The real moments on plutonium, and their order, may be quite different, or they may vanish.", "The electrons with a U may settle in several states, and this is the lowest that a search found in this cell."]}, "run_times": {"this_property": ["r²SCAN+U single point with electric field gradients (20 atoms, 216 k-points, spin-polarised): 30 s on 16 vCPUs (Intel Xeon).", "r²SCAN+U single point (20 atoms, 216 k-points, spin-polarised): 16 s on 16 vCPUs (AMD EPYC).", "Together these used 12 vCPU-minutes."]}}